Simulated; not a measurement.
{"formula": "KBa4Np3O12", "space_group": "R-3", "property": "orbital make-up of the electronic states", "method": {"name": "r²SCAN+U (U = 1 eV on Np), with Löwdin's projections of the states", "program": "dft", "known_error": "We haven't tested it with a U on an f shell, and without a U another choice of orbitals often changes a share by 10 to 60% of itself, and typically moves a centre by 0.1 eV, or by 0.3 for an early metal's d and 0.7 for a metal's p."}, "notes": ["The DFT code projects the states on free atoms' orbitals, made orthogonal by Löwdin's method, and our own script averages over energy, so counts and shares are approximate.", "A shell's centre is the mean energy of the middle 80% of its filled states, over all its element's atoms, and its marks are the means around their 10% and 90% points. Its count includes its share of the bonds, so a formally empty shell has one too.", "What a shell has below the lowest energy that is counted, as in the 2s bands of N, O and F, is left out, so its count can be short.", "Energies are from the valence-band top, and states are counted down to −12 eV, or −17 for K 3p and Ba 5p. A shell may have gaps between its marks, so its centre is a mean and needn't be a level. Weight in a distant band can pull a mark far out, and the centre too.", "The U lowers the filled states of the shell that it acts on and raises the empty ones, so these figures depend on its size.", "In reality the 5f states of Np are much changed by spin–orbit coupling and by correlation, which are left out, so their figures are only a rough guide.", "The shares of the highest filled and the lowest empty state are means over any states that are degenerate with them. Those within 0.3 eV can differ, since a flatter band nearby can outweigh that state.", "The rest of the states lies in shells that aren't named, such as most elements' outer s, or in no orbital, as between the atoms. Most metals' empty p shells aren't projected on, so their neighbours' counts and shares take in part of that weight.", "The empty d shell of Ba is projected on for the shares, and not for the counts.", "The d shells of Ba and Np are wide enough to take in part of the neighbours' states, so their weight in the filled states can be too high.", "These states are calculated without spin–orbit coupling, which would split Ba 5p.", "The remaining notes are on the crystal's structure and ground state.", "The ground state's moments on neptunium are the spins alone, without the orbital moments that spin–orbit coupling brings. The real moments on neptunium, and their order, may be quite different, or they may vanish.", "With spin–orbit coupling a gap in r²SCAN+U is usually too narrow, so it needn't be nearer the real one than the gap without.", "r²SCAN+U can choose the wrong magnetic order, or give one to a crystal that really has none."], "caution": "The crystal's structure or ground state is in some doubt; see the notes after the results.", "structure": {"cell": {"a": 12.444, "c": 7.74}, "sites": [["K", "3a", 0, 0, 0], ["Ba", "3b", 0, 0, 0.5], ["Ba", "9d", 0.5, 0, 0.5], ["Np", "9e", 0.5, 0, 0], ["O", "18f", 0.0245, 0.2617, 0.5473], ["O", "18f", 0.0613, 0.1834, 0.1968]], "relaxed_in": "r²SCAN+U (U = 1 eV on Np)", "starting_structure": "a calculated one from the Alexandria database"}, "values": {"filled_shells": {"K 3p": {"electrons_per_atom": 5.9, "centre_eV": -12.57, "lower_mark_eV": -13.2, "upper_mark_eV": -12.3}, "Ba 5p": {"electrons_per_atom": 5.9, "centre_eV": -12.56, "lower_mark_eV": -13.0, "upper_mark_eV": -12.0}, "Np 6d": {"electrons_per_atom": 1.6, "centre_eV": -4.11, "lower_mark_eV": -4.7, "upper_mark_eV": -3.0}, "Np 5f": {"electrons_per_atom": 3.7, "centre_eV": -1.77, "lower_mark_eV": -3.5, "upper_mark_eV": -0.2}, "O 2p": {"electrons_per_atom": 4.8, "centre_eV": -3.19, "lower_mark_eV": -4.4, "upper_mark_eV": -1.9}}, "shares_within_0.3_eV_of_the_valence_band_top_percent": {"Np 5f": 78, "O 2p": 18, "Ba 5d": 1, "Np 6d": 1, "the rest": 1}, "shares_within_0.3_eV_of_the_conduction_band_bottom_percent": {"Np 5f": 88, "O 2p": 8, "Ba 5d": 2, "the rest": 2}, "shares_of_the_highest_filled_state_percent": {"Np 5f": 75, "O 2p": 24, "the rest": 2}, "shares_of_the_lowest_empty_state_percent": {"Np 5f": 93, "O 2p": 4, "Ba 5d": 3, "the rest": 1}, "other_spins_edge_below_the_valence_band_top_eV": 1.45, "other_spins_edge_above_the_conduction_band_bottom_eV": 0.47, "top_and_bottom_have_opposite_spins": false}, "ground_state": {"method": "r²SCAN+U", "program": "dft", "energy_above_hull_meV_per_atom": 2, "magnetic_order": "ferromagnetic"}, "notes_on_the_results": {"notes": ["K 3p nowhere holds most of the states, so it has no band of its own. The highest energy at which Ba 5p holds most of the states is −12.18 eV, and the next band begins 7.20 eV above that.", "The remaining notes are on the crystal's structure and ground state.", "The crystal's relaxation moved far from the starting structure.", "The crystal's relaxation began in space group Im-3m with 20 atoms in the primitive cell, and didn't keep that symmetry.", "The electrons with a U may settle in several states, and this is the lowest that a search found in this cell. An order of f orbitals can distort a crystal far more here than it really does."]}, "run_times": {"this_property": ["r²SCAN+U single point with density of states, 2 runs (20 atoms, 4×4×4 k-mesh, 9×9×9 k-mesh for the density of states, spin-polarised): 2.3 to 2.4 min each on 16 vCPUs (Intel Xeon).", "Of these, the runs added for the analysis of the shells (methods run: r²SCAN+U) used 39 vCPU-minutes.", "Of these, the runs added for the analysis of the band edges (methods run: r²SCAN+U) used 37 vCPU-minutes.", "A calculation may also rest on runs that weren't added for it."]}}